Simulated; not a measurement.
{"formula": "LaNiSi3", "space_group": "Cmmm", "property": "electric field gradients and quadrupole couplings", "method": {"name": "r²SCAN", "program": "our DFT code", "known_error": "In our tests on 74 crystals, 83 quadrupole couplings of various elements lay typically 10% from the measured ones, and within 25% four times in five, though small ones can be far off."}, "notes": ["The gradients are for atoms at rest. Vzz is the tensor's principal value of largest size. A coupling is the size of eQVzz/h, for the isotope's tabulated quadrupole moment Q (Stone, IAEA, INDC(NDS)-0833, 2021). A site's number counts its element's sites in the structure's order.", "The gradient at Ni is less sure than the known error says. In our repeats of gradients over 0.3 × 10²¹ V/m² that passed our other checks, our DFT code's and VASP's sizes differed by over a quarter at 17 of 48 sites of Ni and 12 of 44 of Ir, against 4% of all others."], "caution": "Some of these results are doubtful; see the notes after them.", "structure": {"cell": {"a": 4.04, "b": 21.477, "c": 4.121}, "sites": [["La", "4i", 0, 0.1673, 0], ["Ni", "4j", 0, 0.3937, 0.5], ["Si", "4i", 0, 0.4453, 0], ["Si", "4j", 0, 0.0548, 0.5], ["Si", "4j", 0, 0.2825, 0.5]], "relaxed_in": "r²SCAN", "starting_structure": "a calculated one from the Alexandria database"}, "values": {"sites": {"La": {"Vzz_1e21_V_per_m2": -3.03, "asymmetry": 0.42, "Vzz_axis": "along a", "isotope": "139La", "quadrupole_coupling_size_MHz": 15.1, "highest_NQR_line_MHz": 3.18}, "Ni": {"Vzz_1e21_V_per_m2": -3.93, "asymmetry": 0.3, "isotope": "61Ni", "quadrupole_coupling_size_MHz": 15.4, "highest_NQR_line_MHz": 7.81}, "Si1": {"Vzz_1e21_V_per_m2": 4.8, "asymmetry": 0.91}, "Si2": {"Vzz_1e21_V_per_m2": 5.8, "asymmetry": 0.61}, "Si3": {"Vzz_1e21_V_per_m2": 2.93, "asymmetry": 0.39}}}, "ground_state": {"method": "r²SCAN", "program": "our DFT code", "energy_above_hull_meV_per_atom": 32, "magnetic_order": "none"}, "notes_on_the_results": {"notes": ["At Ni, Si1, Si2 and Si3, a coarser mesh of k-points may change the gradient by up to a quarter, or by 0.04 × 10²¹ V/m² where it is small.", "Where the asymmetry is near 1, Vzz's sign and axis say little.", "The remaining notes are on the crystal's structure and ground state.", "Another structure of this formula, one built by analogy with a form of LaCoSi₃, in space group I4mm, lies 30 meV per atom below the crystal."]}, "run_times": {"this_property": ["Our DFT code, r²SCAN single point with electric field gradients, 2 runs (10 atoms): 9 s (1,404 k-points) and 25 s (2,340 k-points) on 16 vCPUs."]}}